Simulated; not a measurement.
{"material": "P6₃/mmc La(0001) on P-62m Pd₂Si(0001)", "family": "joints between two conductors", "design": {"substrate": "Pd2Si", "film": "La", "fit": 1}, "method": "One abrupt interface between two stoichiometric slabs in vacuum, at 0 K, with the film strained to the substrate. Each crystal was relaxed beforehand in r²SCAN+rVV10 in VASP. The learned potential PET-MAD ranked its faces and endings, and with D3 chose the arrangement, and but for a ferromagnet set the film's thinning and inner displacements and each slab's far face, which DFT holds as they are. r²SCAN+rVV10 in our DFT code (PAW, 480 eV, dipole correction) relaxed up to 6 Å on each side of the interface, and the same atoms of each slab alone, for up to three pairs of endings. The values are those of the pair with the highest work of separation less what its two cuts cost in the potential.", "check_against_measurements": {"summary": "The works were compared with published values for 30 pairs. The 6 pairs of solid elements, whose values rest on estimated surface energies, were 0.27 J/m² off (root mean square), but the 24 of a metal on a carbide, nitride or boride, mostly measured as liquid drops and then raised by 28% (the median by which the solid metals' calculated surface energies exceed their liquids' measured surface tensions), were 1.3 J/m² too high on average, and their differences hardly beat predicting none (1.15 against 1.26 J/m²). The work functions of 41 faces, nearly all of elements, were 0.31 eV off, and 0.11 eV too low on average. Works between other compounds, and the distance, are unchecked. About a fifth of the library was added after this comparison: most of its magnets, ordered alloys and semimetals, every crystal of over 24 atoms, and those with Pr, Nd or a noble gas.", "properties": {"work of separation": {"bar": "missed, with an error in a change of 1.18 J/m², against a bar of 0.45 and 1.44 for predicting no change", "least_change_taken_as_resolved": "1.45 J/m²"}, "contact potential": {"bar": "missed, with an error in a change of 0.41 eV, against a bar of 0.30 and 0.82 for predicting no change", "least_change_taken_as_resolved": "0.45 eV"}}}, "known_limit": "Where a line on other endings gives only their values, their warnings weren't printed. Such an ending may have a field, charge in its bands, next to no gap or rearranged atoms, as about half of those in a test of junctions did.", "warnings": ["Nothing tests whether the two crystals would react, or whether this interface could be grown. Other faces, endings or oxygen contents can give very different values."], "caution": "Some of these results are doubtful; see the notes after them.", "substrate": {"formula": "Pd2Si", "space_group": "P-62m", "lattice_lengths_A": [6.466, 6.466, 3.492], "face": "(0001)", "cells_in_the_ending": 1, "outer_planes_before_relaxing": "Pd₃Si₂, Pd₃Si at 1.7 Å", "bare_work_function_eV": 4.53}, "film": {"formula": "La", "space_group": "P6_3/mmc", "lattice_lengths_A": [3.75, 3.75, 11.956], "face": "(0001)", "cells_in_the_ending": 1, "outer_planes_before_relaxing": "La, La at 3.0 Å", "bare_work_function_eV": 3.38}, "fit": "3 cells of La(0001) on 1 of Pd₂Si(0001), with [1-100] along [11-20], in 36.2 Å² and 48 atoms; the film is strained by −0.5% and −0.5% in the plane and +0.7% along its normal", "values": {"work_of_separation_J_per_m2": 3.14, "shortest_distance_across_A": 2.99, "contact_potential_eV": -1.15}, "standard_errors": {"work_of_separation_J_per_m2": 0.04, "contact_potential_eV": 0.07, "shortest_distance_across_A": 0.11}, "definitions": {"work_of_separation_J_per_m2": "The energy to part the interface into two relaxed slabs, with the film still strained.", "shortest_distance_across_A": "The shortest distance between an atom of the substrate and one of the film.", "contact_potential_eV": "The film's work function less the substrate's, on the bare faces that join.", "standard_errors": "Rough allowances for tied endings, a field in a slab or charge in r²SCAN's bands. They aren't statistical, and leave out the method's own error."}, "search": ["the learned potential PET-MAD, with D3's dispersion, relaxed 32 placings of 2 pairs of endings, and has a work of separation of 3.35 J/m² for this one", "Pd₂Si ends, before relaxing and in one cell of its face, in Pd₃Si₂, Pd₃Si at 1.7 Å", "La ends, before relaxing and in one cell of its face, in La, La at 3.0 Å"], "other_endings": ["in the same DFT with Pd₂Si ending in Pd₃Si, Pd₃Si₂ at 1.7 Å, which ranks 0.08 J/m² behind: contact potential −1.29 eV and work of separation 3.05 J/m²", "another pair of endings ties with the first, in this ranking or in the potential's alone, so its values could have come first"], "bonding": "shortest distance across 2.99 Å (La–Pd, the film's atom first); contacts within 1.17 times their covalent radii and 0.7 Å of both atoms' shortest: La–Pd 24.9 per nm² at 2.99–3.44 Å, La–Si 16.6 per nm² at 3.16–3.20 Å", "structure": {"cell_A": [[6.466, 0.0, 0.0], [-3.233, 5.599, 0.0], [0.0, 0.0, 38.4]], "symbols": "Pd Pd Pd Si Pd Pd Pd Si Si Pd Pd Pd Si Pd Pd Pd Si Si Pd Pd Pd Si Pd Pd Pd Si Si Pd Pd Pd Si Pd Pd Pd Si Si La La La La La La La La La La La La", "substrate_atoms": 36, "positions_from_the_learned_potential_A": [[5.23, 2.13, 7.82], [2.46, 0.0, 7.82], [2.0, 3.47, 7.82], [-0.0, 0.0, 7.7], [-2.37, 4.1, 9.47], [4.74, 0.0, 9.47], [0.86, 1.5, 9.47], [0.0, 3.73, 9.28], [3.23, 1.87, 9.28], [5.19, 2.21, 11.2], [2.55, 0.0, 11.2], [1.95, 3.39, 11.2], [-3.23, 5.6, 11.19], [4.09, 4.12, 12.91], [4.75, 0.0, 12.91], [0.86, 1.48, 12.91], [-0.0, 3.73, 12.91], [3.23, 1.87, 12.91], [-1.27, 2.2, 14.66], [2.54, 0.0, 14.66], [1.96, 3.4, 14.66], [0.0, 0.0, 14.66], [4.09, 4.12, 16.4], [1.53, 5.6, 16.39], [0.85, 1.48, 16.4], [0.0, 3.73, 16.36], [3.23, 1.87, 16.35], [5.18, 2.2, 18.13], [-0.68, 5.6, 18.12], [1.95, 3.39, 18.13], [3.23, 5.6, 18.16], [-2.39, 4.14, 19.9], [1.55, 5.6, 19.92], [0.84, 1.46, 19.9], [-0.01, 3.75, 19.75], [3.22, 1.85, 19.75], [5.41, 0.1, 30.7], [1.1, 0.11, 27.93], [2.33, 5.58, 25.28], [5.31, 1.95, 22.12], [2.17, 1.97, 30.7], [4.33, 1.98, 27.93], [2.32, 1.82, 24.81], [2.08, 3.64, 22.13], [-1.06, 3.84, 30.7], [1.1, 3.84, 27.93], [-0.89, 3.75, 24.83], [-1.06, 5.6, 22.17]], "relaxed_positions_A": [[5.23, 2.13, 7.82], [2.46, 0.0, 7.82], [2.0, 3.47, 7.82], [-0.0, 0.0, 7.7], [-2.37, 4.1, 9.47], [4.74, 0.0, 9.47], [0.86, 1.5, 9.47], [0.0, 3.73, 9.28], [3.23, 1.87, 9.28], [5.19, 2.21, 11.2], [2.55, 0.0, 11.2], [1.95, 3.39, 11.2], [-3.23, 5.6, 11.19], [4.09, 4.12, 12.91], [4.75, 0.0, 12.91], [0.86, 1.48, 12.91], [0.0, 3.73, 12.91], [3.23, 1.87, 12.91], [-1.27, 2.2, 14.66], [2.54, 0.0, 14.66], [1.96, 3.4, 14.66], [0.0, 0.0, 14.66], [4.09, 4.12, 16.4], [1.52, 5.6, 16.39], [0.85, 1.48, 16.4], [-0.0, 3.73, 16.37], [3.23, 1.87, 16.37], [5.17, 2.21, 18.16], [-0.66, 5.6, 18.16], [1.95, 3.39, 18.15], [3.22, 5.6, 18.16], [-2.4, 4.15, 19.91], [1.57, 5.59, 19.93], [0.83, 1.45, 19.89], [-0.0, 3.73, 19.79], [3.23, 1.86, 19.79], [5.29, 0.12, 31.1], [0.98, 0.13, 28.33], [2.42, 5.54, 25.34], [5.32, 1.95, 22.16], [2.06, 1.99, 31.1], [4.22, 2.0, 28.33], [2.35, 1.76, 25.09], [2.07, 3.61, 22.19], [-1.18, 3.86, 31.1], [0.98, 3.86, 28.33], [-0.88, 3.75, 25.28], [-1.06, 5.58, 22.16]], "largest_force_eV_per_A": 0.077}, "notes_on_the_results": {"warnings": ["The interface has rearranged, moving an atom of La in La by 2.8 Å. The work includes that, and another search could end elsewhere."]}, "run_times": ["structure search with the learned potential PET-MAD and D3 (48 atoms): 94 s on 16 vCPUs (Intel Xeon).", "r²SCAN+rVV10 relaxation of a slab in our DFT code, 3 runs (36 to 48 atoms): 43 to 221 s each on 16 vCPUs (AMD EPYC).", "r²SCAN+rVV10 single point of a slab in our DFT code, 3 runs (36 to 48 atoms): 39 to 74 s each on 16 vCPUs (AMD EPYC).", "r²SCAN+rVV10 relaxation of a slab in our DFT code, 2 runs (12 to 48 atoms): 199 to 655 s each on 16 vCPUs (AMD EPYC, Intel Xeon).", "r²SCAN+rVV10 single point of a slab in our DFT code, 2 runs (12 to 48 atoms): 31 to 195 s each on 16 vCPUs (AMD EPYC)."]}